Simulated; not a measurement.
{"formula": "Tl4NpO5", "space_group": "I4/m", "property": "electric field gradients and quadrupole couplings", "method": {"name": "r²SCAN+U (U = 1 eV on Np)", "program": "dft", "known_error": "In our tests on 74 crystals, none a known magnet or with a U, 83 quadrupole couplings lay typically 10% from the measured ones, but small ones can be far off, and in four salts with nearly degenerate d orbitals Fe's Mössbauer splittings were mostly 1.6 to 3 times too large."}, "notes": ["The gradients are for atoms at rest. Vzz is the tensor's principal value of largest size. A coupling is the size of eQVzz/h, for the isotope's tabulated quadrupole moment Q (Stone, IAEA, INDC(NDS)-0833, 2021). A site's number counts its element's sites in the structure's order.", "Spin–orbit coupling is left out, which can move the gradients at and beside Tl and Np. In our tests it moved some heavy elements' by next to nothing, and Bi's in Bi₂Se₃ by over half.", "We haven't compared a gradient at Tl with measurement, so the known error doesn't cover it.", "The gradients are those of the magnetic state, whose order, uneven filling of the orbitals or slight distortion can give a site a gradient or an asymmetry that the structure's symmetry forbids. Where it makes a site's atoms differ, the largest is given. An NQR line leaves out the hyperfine field of that order, which would split it.", "The remaining notes are on the crystal's structure and ground state.", "The ground state's moments on neptunium are the spins alone, without the orbital moments that spin–orbit coupling brings. The real moments on neptunium, and their order, may be quite different, or they may vanish.", "With spin–orbit coupling a gap in r²SCAN+U is usually too narrow, so it needn't be nearer the real one than the gap without.", "r²SCAN+U can choose the wrong magnetic order, or give one to a crystal that really has none."], "caution": "The crystal's structure or ground state is in some doubt; see the notes after the results.", "values": {"sites": {"Tl": {"Vzz_1e21_V_per_m2": 7.54, "asymmetry": 0.68}, "Np": {"Vzz_1e21_V_per_m2": null}, "O1": {"Vzz_1e21_V_per_m2": 2.02, "asymmetry": 0.0, "Vzz_axis": "along c (towards a neighbouring Np)", "isotope": "17O", "quadrupole_coupling_size_MHz": 1.25, "highest_NQR_line_MHz": 0.375}, "O2": {"Vzz_1e21_V_per_m2": -2.96, "asymmetry": 0.74, "Vzz_axis": "at right angles to c", "isotope": "17O", "quadrupole_coupling_size_MHz": 1.83, "highest_NQR_line_MHz": 0.506}}}, "structure": {"cell": {"a": 9.418, "c": 4.381}, "sites": [["Tl", "8h", 0.1977, 0.4102, 0], ["Np", "2a", 0, 0, 0], ["O", "2b", 0, 0, 0.5], ["O", "8h", 0.1446, 0.8405, 0]], "relaxed_in": "r²SCAN+U (U = 1 eV on Np)", "starting_structure": "a calculated one, made by putting other elements into a structure from the Materials Project or the Crystallography Open Database and relaxing it with the learned potential PET-OMat"}, "ground_state": {"method": "r²SCAN+U", "program": "dft", "energy_above_hull_meV_per_atom": 0, "magnetic_order": "antiferromagnetic"}, "notes_on_the_results": {"notes": ["In 10²¹ V/m², Vzz comes out as −1.14 (asymmetry 0.01) at Np. That isn't given as a value, since the f shell may be partly filled, and this calculation can't be relied on for which of its orbitals are filled.", "By Löwdin's projections, O1's p orbital along the axis of Vzz holds 1.52 electrons, and the two across it 1.64 each on average; O2's p orbital along the axis of Vzz holds 1.65 electrons, and the two across it 1.55 each on average. These counts move charge from anions to cations, so they compare only between sites with like neighbours, and to about 0.03 electron. In our tests an imbalance of under 0.2 electron followed the gradient poorly.", "The remaining notes are on the crystal's structure and ground state.", "The electrons with a U may settle in several states, and this is the lowest that a search found in this cell."]}, "run_times": {"this_property": ["r²SCAN+U single point with electric field gradients (20 atoms, 96 k-points, spin-polarised): 39 s on 16 vCPUs (Intel Xeon).", "r²SCAN+U single point (20 atoms, 96 k-points, spin-polarised): 42 s on 16 vCPUs (AMD EPYC).", "Together these used 22 vCPU-minutes."]}}